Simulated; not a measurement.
{"formula": "CoPt3", "space_group": "P-6m2", "property": "optical response and colour of a metal", "method": {"name": "r²SCAN", "program": "dft", "known_error": "In our tests on 21 metals, its reflectance near 633 nm missed the measured one by 4 percentage points in the median, but by 19 to 28 in copper, TiN and AuAl₂, and in an earlier test by 38 in VN."}, "notes": ["The spectrum is that of independent particles, without local fields or spin–orbit coupling. The free electrons' damping isn't calculated, but taken as 0.1 eV. The transitions between bands are smeared by 0.1 eV, and their lifetimes, which would smooth peaks and dips, are left out.", "A reflectance is a flat surface's at normal incidence, and the colour is that of its mirror reflection in daylight. They and ε are means over polarisations. The film is free-standing and has that mean ε, and the sunlight is AM1.5G. The sphere is far smaller than the wavelength, and a value for a range is a mean over photon energy.", "These are the figures of the magnetic order that is given, and can change much with that order. The plasma energy and colour can be far off if the moments are false.", "The lowest plasmon is taken as the first energy at which ε₁ rises through zero with an ε₂ under 2, or under 5 if that zero is sharp.", "The remaining notes are on the crystal's structure and ground state.", "r²SCAN puts the magnetic metals Cr, Fe and Co too low in energy beside many of their compounds, so one that has been made can seem unstable, most of all where that element is among its competing phases.", "r²SCAN can give a metal moments that are too large, or that the real one lacks, and can choose the wrong order."], "structure": {"cell": {"a": 2.728, "c": 8.988}, "sites": [["Co", "1a", 0, 0, 0], ["Pt", "1b", 0, 0, 0.5], ["Pt", "2h", "1/3", "2/3", 0.2299]], "relaxed_in": "r²SCAN", "starting_structure": "a calculated one from the Alexandria database"}, "values": {"unscreened_plasma_energy_of_free_electrons_eV": 7.06, "least_unscreened_plasma_energy_over_polarisations_eV": 5.24, "polarisation_of_plasmon_and_onset": "across c", "lowest_plasmon_eV": null, "interband_onset_eV": null, "reflectance_percent": {"450 nm": 64, "550 nm": 65, "633 nm": 70, "650 nm": 70}, "permittivity_at_633_nm": {"ε1": -14, "ε2": 22}, "interband_ε2": {"0.5 eV": 80, "0.75 eV": 64, "1 eV": 43, "1.25 eV": 37, "1.5 eV": 34, "2 eV": 21, "3 eV": 14, "5 eV": 5.6}, "plasmonic_quality_−ε1/ε2_at_633_nm": 0.62, "colour_CIELAB": {"L*": 85, "a*": 1, "b*": 1, "C*": 2}, "sunlight_absorbed_by_an_opaque_piece_percent": 27, "daylight_through_a_10_nm_film_percent": 18, "width_of_hyperbolic_range_eV": 0.0, "absorption_of_a_small_sphere_in_water_um2_per_um3": {"400 to 700 nm": 12, "700 to 1350 nm": 2.8}, "mean_interband_ε2_from_800_to_2500_nm": 49}, "ground_state": {"method": "r²SCAN", "program": "dft", "energy_above_hull_meV_per_atom": 77, "magnetic_order": "ferromagnetic"}, "notes_on_the_results": {"notes": ["The free electrons' plasma energy is 7.06 eV (7.8 across c and 5.2 along c). The plasmon is given for light polarised across c, where the crystal conducts best. That polarisation's ε₁ first rises through zero at 6.62 eV, but with an ε₂ of 3.5 that is too damped to count as a plasmon. With such a loss a zero counts only if its width is under a fifth of its energy, and this one's width is 2.40 eV. That polarisation has no plasmon up to 24 eV.", "For light polarised across c, the ε₂ of the transitions between bands is already over 1 at 0.3 eV, the lowest energy that is looked at, so no onset is given.", "At 633 nm, by axis, ε is −18 + 20i across c and −5.2 + 26i along c. Depending on the polarisation, it reflects 74% across c and 62% along c, a contrast of 12 points.", "The absorption of a small sphere of it in water has no strong, clear peak between 0.5 and 5 eV, but rises to 96 μm² per μm³ by 5 eV. The sphere's plasmon needs ε₁ near −3.5 and a small ε₂.", "From 6.54 eV to 6.62 eV, ε₁ is negative for one polarisation and positive for another. But to count as hyperbolic it has to be larger in size than ε₂ in both, and no such range is 0.05 eV wide. Within that stretch it comes nearest at 6.58 eV, where ε is −0.13 + 3.5i across c and 0.12 + 3.8i along c.", "The remaining notes are on the crystal's structure and ground state.", "The crystal lies 77 meV per atom above another structure of this formula, a measured one (COD 1524398) in space group Pm-3m."]}, "run_times": {"this_property": ["r²SCAN single point with independent-particle optics (4 atoms, 4,608 k-points, 79 bands, k·p interpolation between the k-points, spin-polarised): 5.9 min on 4 vCPUs (Intel Xeon)."]}}